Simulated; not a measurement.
{"formula": "BaLa3Ru", "space_group": "C2/m", "property": "plasma frequency and Fermi velocity", "method": {"name": "r²SCAN", "program": "The DFT code and BoltzTraP2 26.3.1", "known_error": "In our tests on 28 metals, its plasma frequencies missed the measured ones by 13% in the median and were mostly too high, most of all in the magnets Fe and FeSn, at 1.7 and 2.6 times the measured."}, "notes": ["BoltzTraP2 interpolated the bands from 3094 irreducible k-points. The sums over the Fermi surface are at 300 K, without spin–orbit coupling. The plasma frequency is Drude's, unscreened. All electrons are taken to have one mean free path λ, which isn't calculated. Correlations that make electrons heavier are left out."], "values": {"plasma_frequency_eV": 2.28, "rms_fermi_velocity_1e5_m_per_s": 2.63, "resistivity_times_mean_free_path_1e-16_ohm_m2": 26.8, "lowest_plasma_frequency_eV": 1.94, "highest_plasma_frequency_eV": 2.59, "resistivity_times_mean_free_path_along_best_axis_1e-16_ohm_m2": 21.5, "resistivity_times_mean_free_path_along_worst_axis_1e-16_ohm_m2": 36.4}, "structure": {"cell": {"a": 24.174, "b": 5.888, "c": 5.689, "beta": 103.65}, "sites": [["Ba", "4i", 0.0713, 0, 0.3182], ["La", "4i", 0.1942, 0, 0.9441], ["La", "4i", 0.3102, 0, 0.5586], ["La", "4i", 0.4304, 0, 0.1818], ["Ru", "4i", 0.3251, 0, 0.0706]], "relaxed_in": "r²SCAN", "starting_structure": "a calculated one from the Alexandria database"}, "ground_state": {"method": "r²SCAN", "program": "dft", "energy_above_hull_meV_per_atom": 77, "magnetic_order": "none", "kind_of_order_is_decided_in_this_method": false}, "notes_on_the_results": {"notes": ["The plasma frequency is 2.59 eV along b, 2.28 at 6° from c and 1.94 at 6° from the normal to the bc plane, with a root mean square of 2.28. On their own k-mesh, these sums have 1.14 states per eV and atom at the Fermi level.", "The resistivity times λ is 21.5 × 10⁻¹⁶ Ω m² along b, 26.5 at 3° from c and 36.4 at 3° from the normal to the bc plane, with a harmonic mean of 26.8.", "The remaining notes are on the crystal's structure and ground state.", "The crystal's structure is within 0.1 Å of space group Imma."]}, "run_times": {"this_property": ["r²SCAN single point with band energies, 10 runs (10 atoms, 135 k-points): from 34 s (bands at 59 k-points) to 2.7 min (bands at 1,074 k-points) on 16 vCPUs (Intel Xeon), summing to 14 min.", "BoltzTraP2, band interpolation and Boltzmann transport, 5 runs (10 atoms, 10 bands): from 3 s (414 irreducible k-points) to 47 s (3,094 irreducible k-points) on 4 vCPUs (AMD EPYC), summing to 65 s.", "Together these used 3.8 vCPU-hours."]}}